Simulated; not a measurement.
{"formula": "Mn2(PO4)Cl", "space_group": "Pna2_1", "property": "phonon spectrum", "method": {"name": "harmonic phonons by finite displacements in r²SCAN+U", "program": "The DFT code for the forces and phonopy 4.13 for the interpolation, with our own scripts for the force constants and sums", "known_error": "In our tests of r²SCAN on magnetic insulators, mostly with a U, the highest optical frequency at Γ, without any longitudinal shift, was typically 1% from the measured one and at worst 35% (17 crystals), and the entropy, which lacks the spins' part, up to 22% too low (4)."}, "notes": ["The force constants are from frozen waves at 12 distinct wavevectors, on a superlattice that is at least 16 Å across.", "The LO–TO splitting is from Born charges and ε∞ found by perturbation theory with PBEsol+U, on the crystal as relaxed in PBEsol+U, with a U of 3.9 eV on Mn, so the longitudinal modes and the highest frequency are less sure than the rest.", "The optical frequencies at Γ are without the shift of the longitudinal modes.", "The sums over the modes are given whether or not the crystal survives to each temperature, and leave out anharmonicity, thermal expansion and the spins' part.", "An instability between the calculated wavevectors could be missed, as could a weak one to a uniform strain.", "The Debye temperature is that of a Debye spectrum with the same mean frequency, and can lie far from the usual one, which rests on the sound waves.", "The dispersion's lines are in the reciprocal axes of the conventional cell, and run from Γ up to the wave that doubles the primitive cell. A point with * is interpolated, which is least sure for the lowest branches, and can make a real mode imaginary. At ζ = 0 the longitudinal modes have their shift for that direction. Only the lowest and the highest modes are listed, and … stands for the rest.", "Wavevectors q are in the reciprocal axes of the conventional cell.", "The remaining notes are on the crystal's structure and ground state.", "In our tests on oxides of divalent Mn or Ni, the gap in r²SCAN with a U was mostly too narrow, by up to 1.8 eV.", "r²SCAN+U can choose the wrong magnetic order, or give one to a crystal that really has none."], "values": {"has_imaginary_modes": false, "highest_frequency_cm-1": 1101, "optical_frequencies_at_gamma_cm-1": [66, 67, 70, 73, 80, 91, 102, 103, 103, 104, 111, 115, 115, 118, 132, 135, 136, 136, 140, 141, 142, 147, 155, 163, 166, 166, 178, 183, 188, 196, 198, 203, 206, 207, 207, 213, 214, 214, 221, 222, 225, 230, 231, 237, 244, 248, 261, 262, 268, 291, 291, 312, 312, 314, 324, 327, 342, 389, 393, 399, 399, 478, 479, 500, 501, 530, 531, 537, 541, 582, 585, 586, 589, 604, 608, 623, 633, 946, 946, 948, 950, 979, 1001, 1012, 1018, 1019, 1023, 1042, 1045, 1059, 1066, 1080, 1082], "highest_longitudinal_frequency_at_gamma_cm-1": 1098, "frequencies_at_zone_boundary_cm-1": {"q = (1/2, 0, 0)": [36, 36, 41, 41, 68, 68, 86, 86, 96, 96, 100, 100, 108, 108, 113, 113, 119, 119, 134, 134, 139, 139, 143, 143, 149, 149, 169, 169, 170, 170, 184, 184, 198, 198, 204, 204, 206, 206, 215, 215, 223, 223, 234, 234, 239, 239, 242, 242, 250, 250, 265, 265, 291, 291, 310, 310, 316, 316, 354, 354, 391, 391, 401, 401, 478, 478, 501, 501, 533, 533, 546, 546, 583, 583, 588, 588, 606, 606, 631, 631, 947, 947, 949, 949, 1005, 1005, 1018, 1018, 1030, 1030, 1044, 1044, 1068, 1068, 1081, 1081], "q = (0, 1/2, 0)": [53, 53, 57, 57, 73, 73, 81, 81, 86, 86, 100, 100, 109, 109, 113, 113, 125, 125, 136, 136, 151, 151, 154, 154, 156, 156, 171, 171, 173, 173, 176, 176, 186, 186, 197, 197, 200, 200, 214, 214, 221, 221, 232, 232, 234, 234, 242, 242, 263, 263, 272, 272, 291, 291, 306, 306, 334, 334, 338, 338, 391, 391, 397, 397, 489, 489, 491, 491, 531, 531, 537, 537, 588, 588, 594, 594, 616, 616, 621, 621, 947, 947, 948, 948, 987, 987, 1006, 1006, 1049, 1049, 1052, 1052, 1067, 1067, 1083, 1083], "q = (1/2, 1/2, 0)": [54, 54, 62, 62, 70, 70, 73, 73, 93, 93, 94, 94, 112, 112, 119, 119, 129, 129, 136, 136, 144, 144, 148, 148, 163, 163, 170, 170, 171, 171, 178, 178, 188, 188, 190, 190, 209, 209, 214, 214, 218, 218, 226, 226, 238, 238, 255, 255, 255, 255, 264, 264, 296, 296, 300, 300, 326, 326, 346, 346, 392, 392, 397, 397, 490, 490, 491, 491, 534, 534, 536, 536, 588, 588, 595, 595, 615, 615, 620, 620, 947, 947, 948, 948, 990, 990, 1004, 1004, 1049, 1049, 1052, 1052, 1069, 1069, 1081, 1081], "q = (1/2, 0, 1/2)": [59, 59, 59, 59, 93, 93, 93, 93, 106, 106, 106, 106, 115, 115, 115, 115, 125, 125, 125, 125, 144, 144, 144, 144, 166, 166, 166, 166, 178, 178, 178, 178, 185, 185, 185, 185, 207, 207, 207, 207, 217, 217, 217, 217, 238, 238, 238, 238, 261, 261, 261, 261, 292, 292, 292, 292, 325, 325, 325, 325, 408, 408, 408, 408, 507, 507, 507, 507, 531, 531, 531, 531, 577, 577, 577, 577, 619, 619, 619, 619, 948, 948, 948, 948, 997, 997, 997, 997, 1046, 1046, 1046, 1046, 1089, 1089, 1089, 1089], "q = (0, 0, 1/2)": [61, 61, 62, 62, 87, 87, 94, 94, 102, 102, 102, 102, 118, 118, 120, 120, 126, 126, 129, 129, 136, 136, 146, 146, 165, 165, 165, 165, 179, 179, 179, 179, 184, 184, 186, 186, 196, 196, 213, 213, 219, 219, 228, 228, 237, 237, 240, 240, 252, 252, 267, 267, 291, 291, 292, 292, 319, 319, 328, 328, 406, 406, 409, 409, 506, 506, 507, 507, 529, 529, 532, 532, 577, 577, 577, 577, 615, 615, 623, 623, 948, 948, 948, 948, 993, 993, 1001, 1001, 1046, 1046, 1046, 1046, 1087, 1087, 1092, 1092], "q = (1/2, 1/2, 1/2)": [66, 66, 72, 72, 84, 84, 86, 86, 107, 107, 108, 108, 115, 115, 123, 123, 127, 127, 130, 130, 146, 146, 149, 149, 161, 161, 167, 167, 175, 175, 178, 178, 187, 187, 188, 188, 199, 199, 209, 209, 216, 216, 220, 220, 237, 237, 240, 240, 255, 255, 257, 257, 290, 290, 297, 297, 318, 318, 324, 324, 406, 406, 406, 406, 509, 509, 511, 511, 530, 530, 532, 532, 578, 578, 578, 578, 617, 617, 618, 618, 948, 948, 948, 948, 998, 998, 1000, 1000, 1041, 1041, 1042, 1042, 1090, 1090, 1093, 1093], "q = (0, 1/2, 1/2)": [69, 69, 72, 72, 79, 79, 92, 92, 99, 99, 109, 109, 111, 111, 119, 119, 129, 129, 140, 140, 143, 143, 153, 153, 160, 160, 167, 167, 172, 172, 179, 179, 184, 184, 189, 189, 200, 200, 208, 208, 217, 217, 221, 221, 238, 238, 247, 247, 251, 251, 256, 256, 291, 291, 296, 296, 316, 316, 324, 324, 405, 405, 407, 407, 509, 509, 511, 511, 529, 529, 532, 532, 577, 577, 578, 578, 615, 615, 620, 620, 948, 948, 948, 948, 992, 992, 1005, 1005, 1041, 1041, 1042, 1042, 1087, 1087, 1096, 1096]}, "dispersion_cm-1": {"(ζ, 0, 0)": {"ζ = 0": [0, 0, 0, 66, 67, 70, 73, 80, 91, 102, 103, 103, 104, 111, 115, 117, 118, "…", 1045, 1066, 1067, 1081, 1082], "ζ = 1/4*": [18, 21, 44, 54, 58, 69, 72, 88, 94, 100, 101, 105, 106, 111, 115, "…", 1043, 1045, 1067, 1067, 1081, 1081], "ζ = 1/2": [36, 36, 41, 41, 68, 68, 86, 86, 96, 96, 100, 100, 108, 108, 113, 113, 119, 119, 134, 134, 139, 139, 143, 143, 149, 149, 169, 169, 170, 170, "…", 1019, 1019, 1030, 1030, 1044, 1044, 1068, 1068, 1081, 1081]}, "(0, ζ, 0)": {"ζ = 0": [0, 0, 0, 66, 67, 70, 73, 80, 91, 102, 103, 104, 104, 111, 115, 115, 118, "…", 1059, 1066, 1080, 1080, 1082], "ζ = 1/4*": [26, 31, 54, 62, 72, 73, 74, 82, 91, 91, 96, 100, 103, 109, 115, "…", 1056, 1061, 1077, 1081, 1083], "ζ = 1/2": [53, 53, 57, 57, 73, 73, 81, 81, 86, 86, 100, 100, 109, 109, 113, 113, 125, 125, 136, 136, 151, 151, 154, 154, 156, 156, 171, 171, 173, 173, "…", 1006, 1006, 1049, 1049, 1052, 1052, 1067, 1067, 1083, 1083]}, "(0, 0, ζ)": {"ζ = 0": [0, 0, 0, 67, 67, 70, 73, 80, 96, 102, 103, 103, 104, 111, 115, 115, 123, "…", 1059, 1066, 1080, 1082, 1098], "ζ = 1/4": [47, 48, 64, 65, 70, 80, 84, 88, 93, 97, 98, 99, 110, 113, 115, "…", 1068, 1070, 1074, 1081, 1101], "ζ = 1/2": [61, 61, 62, 62, 87, 87, 94, 94, 101, 101, 102, 102, 118, 118, 120, 120, 126, 126, 129, 129, 136, 136, 146, 146, 165, 165, 165, 165, 179, 179, "…", 993, 993, 1001, 1001, 1046, 1046, 1046, 1046, 1087, 1087, 1092, 1092]}}, "density_of_states": {"bin_width_cm-1": 100, "percent_of_modes": [10, 28, 19, 7, 4, 11, 4, 0, 0, 6, 10, 0]}, "mean_frequency_cm-1": 393, "mean_frequency_by_element_cm-1": {"Mn": 175, "P": 638, "O": 499, "Cl": 160}, "debye_temperature_of_the_mean_frequency_K": 753, "widest_gap_cm-1": 313, "branch_groups": [{"branches": 60, "range_cm-1": [0, 368], "kinetic_energy_percent": {"Mn": 39, "O": 34, "Cl": 20}}, {"branches": 4, "range_cm-1": [389, 409], "kinetic_energy_percent": {"O": 95}}, {"branches": 4, "range_cm-1": [478, 512], "kinetic_energy_percent": {"O": 97}}, {"branches": 4, "range_cm-1": [529, 547], "kinetic_energy_percent": {"O": 76, "P": 23}}, {"branches": 8, "range_cm-1": [577, 633], "kinetic_energy_percent": {"O": 78, "P": 20}}, {"branches": 4, "range_cm-1": [946, 950], "kinetic_energy_percent": {"O": 97}}, {"branches": 12, "range_cm-1": [979, 1101], "kinetic_energy_percent": {"O": 58, "P": 41}}], "zero_point_energy_meV_per_atom": 73.0, "vibrational_free_energy_meV_per_atom": {"50 K": 73, "100 K": 71, "200 K": 59, "298 K": 41, "600 K": -52, "1000 K": -228}, "vibrational_entropy_J_per_K_mol_atoms": {"50 K": 1.8, "100 K": 6.4, "200 K": 15.0, "298 K": 21.7, "600 K": 36.1, "1000 K": 48.0}, "isochoric_heat_capacity_J_per_K_mol_atoms": {"50 K": 3.9, "100 K": 9.5, "200 K": 15.3, "298 K": 18.4, "600 K": 22.4, "1000 K": 23.9}, "isochoric_specific_heat_at_298_K_J_per_g_K": 0.612, "mean_on_site_force_constant_N_per_m": {"Mn": 123, "P": 1002, "O": 329, "Cl": 63}, "rms_displacement_along_one_axis_at_298_K_Å": {"Mn": 0.099, "P": 0.081, "O": 0.108, "Cl": 0.126}, "rms_displacement_along_one_axis_at_0_K_Å": {"Mn": 0.047, "P": 0.042, "O": 0.061, "Cl": 0.061}, "rms_displacement_by_axis_at_298_K_Å": {"Mn": {"a": 0.095, "b": 0.101, "c": 0.101}, "P": {"a": 0.084, "b": 0.084, "c": 0.075}, "O": {"a": 0.111, "b": 0.116, "c": 0.095}, "Cl": {"a": 0.114, "b": 0.113, "c": 0.149}}}, "structure": {"cell": {"a": 11.416, "b": 8.097, "c": 4.916}, "sites": [["Mn", "4a", 0.1201, 0.1043, 0], ["Mn", "4a", 0.1241, 0.6539, 0.0039], ["P", "4a", 0.1637, 0.878, 0.4544], ["O", "4a", 0.0444, 0.8756, 0.3015], ["O", "4a", 0.1494, 0.8782, 0.7645], ["O", "4a", 0.2258, 0.0358, 0.355], ["O", "4a", 0.2287, 0.7227, 0.3544], ["Cl", "4a", 0.066, 0.3788, 0.2637]], "relaxed_in": "r²SCAN+U (U = 1.7 eV on Mn)", "starting_structure": "a measured one from the Crystallography Open Database"}, "ground_state": {"method": "r²SCAN+U", "program": "dft", "energy_above_hull_meV_per_atom": 0, "magnetic_order": "antiferromagnetic"}, "notes_on_the_results": {"notes": ["The zone's boundary is listed only where a wave doubles the cell. The softest mode there has 49% of its kinetic energy on Mn, 28% on O, 13% on Cl and 11% on P, and moves the atoms mostly along b.", "The forces are those of its calculated antiferromagnetic order at 0 K."]}, "run_times": {"this_property": ["r²SCAN+U single point, 314 runs (spin-polarised): from 26 s (32 atoms, 32 k-points) to 7.2 min (128 atoms, 8 k-points) on 16 vCPUs, summing to 9.4 h.", "PBEsol+U single point (32 atoms, 24 k-points, spin-polarised): 71 s on 4 vCPUs (Intel Xeon).", "PBEsol+U single point (32 atoms, 96 k-points, spin-polarised): 56 s on 16 vCPUs (Intel Xeon).", "PBEsol+U relaxation (32 atoms, 24 k-points, spin-polarised, 6 steps): 40 s on 16 vCPUs (Intel Xeon).", "PBEsol+U single point with band energies, 2 runs (32 atoms, 96 k-points, spin-polarised): 76 s (bands at 30 k-points) and 1.7 min (bands at 75 k-points) on 16 vCPUs (Intel Xeon).", "PBEsol+U DFPT permittivity and Born charges with their ground state (32 atoms, 24 k-points, further k-points of its own for the field's response, spin-polarised): 93 s on 16 vCPUs (Intel Xeon).", "phonopy, phonon spectrum and thermal properties from given force constants (32 atoms): 16 s on 4 vCPUs (Intel Xeon).", "phonopy, phonon density of states from given force constants (32 atoms): 4 s on 4 vCPUs (Intel Xeon).", "phonopy, phonon dispersion from given force constants (32 atoms): 3 s on 4 vCPUs (Intel Xeon).", "Together these used 152 vCPU-hours."]}}